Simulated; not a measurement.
{"film": "amorphous In–Ga oxide (In:Ga = 1:2)", "defect": "one F in place of an O", "series": "F atoms in place of O in amorphous In–Ga oxide (In:Ga = 1:2), from site to site", "method": "Plane-wave PAW DFT in our DFT code, at the one k-point (¼, ¼, ¼) and at the film's own fixed lattice. r²SCAN found the structures, with the middle of a smooth cutoff at 330 eV in the searches and then at 540 eV. HSE06, DD-PBE0 and HISS are single points at those structures, at 510 eV. DD-PBE0 has 1/ε∞ = 0.284 of exact exchange, by the film's calculated ε∞, and HISS is a double range-separated hybrid. An even number of electrons was relaxed without spin, and then tested for a lower magnetic state in r²SCAN, but not in the hybrids. \"HSE06, relaxed\" is no single point, but has each structure converged again in HSE06. At each charge DFT relaxed starting structures about the site. Where a first round of those gave a form of the wanted sort, with an even number of electrons, a learned potential proposed more. The lowest form of that sort was taken, which needn't be the lowest in the cell. Where hops were searched, it then settled, step by step, into any lower minimum that it reaches with its charge kept, either over less than 0.2 eV or, if that minimum is no hop away, by a way no higher than its lowest hop. The film wasn't annealed about it. At +1 it's the ion F⁻ at the chosen O's site, or within 2.5 Å of it. At −1, r²SCAN searched for a form that traps two further electrons on metals, of which one lies within 4.2 Å of that site or of the ion. Where there is none, or the level (+1/−1) lies over the conduction edge, it's a shallow donor as far as this search shows, and any such trap is at most metastable. Its starts had the ion at or beside its site, so that form and level are for an ion that has had no time to diffuse away. Parting into a neutral vacancy and a distant ion is often lower, and is estimated apart, where both were calculated. That adds the vacancy's formation energy to that of the added ion that is its cell's lowest in r²SCAN, with no interaction or barrier. Charge 0 wasn't searched, since all three traps of one electron that we tested gave it to the band in a larger cell. A formation energy has the Fermi level at the same method's conduction edge, counts F from ½F₂ and O from ½O₂ at rest, and has Kumagai and Oba's correction for a charge's images. A level (q/q′) is the Fermi level at which those charges' lowest forms tie. Unless they say otherwise, levels are counted from the same method's conduction edge in the perfect cell, with its atoms at rest, so a positive one is in the band. The valence edge is that cell's highest filled level, and a level under it means that the holes would rather be in the band. Two charges' forms may lie at different places, and what is calculated from both then includes the energy of that move. The edges are from a 2×2×2 mesh through Γ. Electrons that spread over more than a quarter of the atoms are the band's, and give no value. Atoms' charges and spins, lengths and harmonic wavenumbers are r²SCAN's, the last with all but the defect's own atoms held. A free energy adds the ideal gases, those atoms' modes and an O₂'s spin states, less the chosen O's three modes for each O of the film that those atoms include or replace, and no other change in the film's vibrations or edges. To see whether the glass itself had relaxed, each of r²SCAN's forms was undone and relaxed, which can miss a gain. A form one hop away wasn't, and may include one. It's the end of a hop that was recorded, and others may end lower. In, Ga and Zn count as bonded to O, F or N within 2.65, 2.35 and 2.5 Å, and to Cl within 0.35 more. Two anions are bonded within 2.1 Å, or 2.3 with Cl. A metal's count of O leaves out an added O₂. Its bond to O is broken or made if it passes that length by 0.15 Å on both sides. Coordinates are in Å from the middle of the defect's anions, or from the O that has most of a lone hole, as are a form's distances to the chosen site and to other forms. The film's change leaves out any atom that is added or taken out, with its bonds.", "film's_making": "The film is modelled by 8 cubic, periodic and stoichiometric cells of 180 atoms, with no surface and no hydrogen of their own. A learned potential cooled each from a melt, at 10 K/ps from 1,900 to 700 K, at no pressure. r²SCAN relaxed the cells to zero pressure, though a cube keeps a shear stress of about 1 GPa, and aged them: it put a vacancy (neutral, and +2) or a proton at each O, or a hydride beside each metal atom, relaxed, undid that and relaxed again, and kept any form that was over 0.04 eV lower with no O–O or metal–metal bond. A wider search can still find lower ones. A sputtered or ALD film isn't made so, and its structure may differ.", "known_errors": "At 30 sites of ten such defects in three compositions, r²SCAN's search was repeated with up to twice the starts and other random shakes. Of their 55 forms, 51 kept their energy within 0.05 eV. The other four differed by 0.3 to 0.5 eV (20 to 35% of r²SCAN's mean gap), two each way, so a search can miss a lower form. The two that fell were among the five traps beside F or Cl, so the level (+1/−1) may well be too high, there by 0.15 eV. In cells four times as large, relaxed again in r²SCAN at the lower cutoff and with no new search, 55 formation energies moved by 0.13 eV, and 39 levels by 0.12 (root mean squares; both about 9% of that gap). Those of charged added O, of two holes and of two trapped electrons moved by up to 0.5. At the same structures, 16 r²SCAN levels differed in VASP by 0.04 eV, and 47 formation energies by 0.08 (root mean squares; 3 and 6% of that gap). From each method's conduction edge, 27 two-electron levels of added O, and of N, F or Cl in an O's place, lay on average 0.60 eV higher in r²SCAN than in the RPA with G₀W₀'s edge, and 0.42 higher in HSE06 (20 and 14% of G₀W₀'s gap). DD-PBE0's and HISS's differed from the RPA's by 2 and 4% of it (root mean squares).", "lab_check": "No energy or level of this defect in an amorphous film was compared with a measurement, so those and their trends with composition are unchecked. In crystals, the enthalpies of making ZnF₂ and GaF₃ from their metals' oxides and F₂, with O₂ given off, were compared with measured ones, at 298 K and with r²SCAN's harmonic modes. HSE06's were 2.5% off (0.05 eV for each F; a root mean square), within our bar of 0.2 eV, r²SCAN's and DD-PBE0's 3%, and HISS's 6%. In crystalline In₂O₃ and ZnO, r²SCAN's search found no form that traps further electrons. That agrees with measured films of In₂O₃ and (Mg,Zn)O, in which F is a shallow donor, though most of their F gives no carrier. HSE06's gap of amorphous InGaZnO₄ is 21% under measured ones, and DD-PBE0's and HISS's are 8 to 9% over.", "cell": {"atoms": "In24 Ga48 O108", "side_Å": 13.18, "film's_density_g/cm³": 5.82}, "site": "cell 8, site 115 (In2Ga), an O that was chosen at random, apart from its cell's others", "that_O_in_the_perfect_film": {"its_metals_(and_how_many_O_each_has)": "Ga at 1.78 Å (4 O), In at 2.05 Å (6 O), In at 2.12 Å (6 O)", "Bader_charge_e": -1.29, "electron's_potential_energy_over_the_mean_at_O_eV": 0.5, "atoms_within_3.5_Å_of_it_xyz": "O 0.00 0.00 0.00; Ga 0.69 1.39 0.86; In -1.82 -0.93 0.15; In 0.54 -0.99 -1.79; O -1.54 -0.68 -2.03; O -0.43 -2.71 -0.66; O -0.97 -1.80 1.96; O 2.51 -0.96 -1.09; O -0.61 2.67 1.01; O 2.21 1.95 -0.16; O 1.41 1.04 2.49; O 1.38 1.10 -2.56; Ga 0.19 -3.09 1.30; Ga 3.15 0.75 -1.23"}, "cell's_gap_eV": {"r²SCAN": 1.74, "HSE06": 2.8, "DD-PBE0": 3.84, "HISS": 3.78, "HSE06, relaxed": 2.84}, "calculated_static_permittivity_in_the_correction": 12.8, "charges": [{"charge": "+1", "starting_structures": "23", "it_is": "a fluoride ion", "its_anions": [{"atom": "F", "its_metals_(and_how_many_O_each_has)": "Ga at 1.86 Å (3 O), In at 2.22 Å (5 O), In at 2.32 Å (5 O)", "Bader_charge_e": -0.78}], "from_the_chosen_site_Å": 0.08, "film's_change": {"furthest_move": "Ga by 0.17 Å"}, "atoms_within_3.5_Å_xyz": "F 0.00 0.00 0.00; Ga 0.72 1.46 0.90; In -1.91 -1.12 0.10; In 0.51 -1.18 -1.94; O -1.54 -0.68 -2.00; O -0.96 -1.79 1.90; O -0.68 2.59 0.96; O 2.41 -1.03 -1.11; O -0.48 -2.74 -0.73; O 2.17 1.89 -0.19; O 1.37 0.90 2.46; O 1.31 1.00 -2.58; Ga 3.07 0.67 -1.30; Ga 0.17 -3.20 1.38", "its_own_atoms'_wavenumbers_cm⁻¹": [501, 272, 186], "formation_energy_eV": {"r²SCAN": -0.83, "HSE06": -0.55, "DD-PBE0": -0.1, "HISS": -0.09, "HSE06, relaxed": -0.53}, "of_which_the_images'_correction_in_r²SCAN_eV": 0.13, "to_add_for_a_free_energy_eV": {"against": "1 bar of F₂ and 0.2 bar of O₂", "100 °C": -0.06, "400 °C": -0.11}}, {"charge": "−1", "starting_structures": "39, of which 25 shared their charge with a band, or had no bond to hold it", "it_is": "a fluoride ion, with two electrons trapped near it", "its_anions": [{"atom": "F", "its_metals_(and_how_many_O_each_has)": "Ga at 1.85 Å (3 O), In at 2.31 Å (5 O), In at 2.37 Å (2 O)", "Bader_charge_e": -0.79}], "trapped_electrons": {"of_the_highest_filled_level": "In with 2 O has 37% (and gains 0.97 e)"}, "from_the_chosen_site_Å": 0.24, "film's_change": {"furthest_move": "In by 2.18 Å", "move_over_0.5_Å": "1 In and 3 O", "bonds_broken": "4 In–O and 2 Ga–O", "bonds_made": "1 In–O and 1 Ga–O"}, "atoms_within_3.5_Å_xyz": "F 0.00 0.00 0.00; Ga 0.71 1.27 1.14; In 0.64 -1.38 -1.73; In -2.06 0.69 -0.94; O -1.16 -0.64 -2.37; O 2.16 1.78 0.06; O -0.67 2.45 1.20; O 2.48 -1.10 -0.85; O -0.72 -1.83 2.14; O 1.48 0.97 -2.38; O -0.33 -2.89 -0.65; O 1.37 0.74 2.71; O -1.18 2.41 -1.93; Ga 0.18 -3.10 1.26; Ga 3.14 0.60 -1.05", "its_own_atoms'_wavenumbers_cm⁻¹": [486, 250, 195], "trapped_electrons'_Kohn–Sham_level_from_the_conduction_edge_eV": {"r²SCAN": -0.53, "HSE06": -1.09, "DD-PBE0": -1.99, "HISS": -1.55, "HSE06, relaxed": -1.14}, "formation_energy_eV": {"r²SCAN": 0.25, "HSE06": 0.0, "DD-PBE0": -0.42, "HISS": -0.25, "HSE06, relaxed": -0.03}, "of_which_the_images'_correction_in_r²SCAN_eV": 0.06, "to_add_for_a_free_energy_eV": {"against": "1 bar of F₂ and 0.2 bar of O₂", "100 °C": -0.07}}], "between_the_charges'_forms_in_r²SCAN_Å": {"+1 and −1": 0.3}, "levels_from_the_conduction_edge_eV": {"(+1/−1)": {"r²SCAN": 0.54, "HSE06": 0.27, "DD-PBE0": -0.16, "HISS": -0.08, "HSE06, relaxed": 0.25}}, "stablest_of_these_charges_at_the_conduction_edge,_before_any_hop": {"r²SCAN": "+1", "HSE06": "+1", "DD-PBE0": "−1", "HISS": "−1", "HSE06, relaxed": "+1"}, "those_methods_agree_on_it": false, "formation_energy_of_this_site's_bare_vacancy,_before_any_settling_elsewhere,_by_charge_eV": {"+2": {"r²SCAN": 4.66, "HSE06": 4.9, "DD-PBE0": 5.83, "HISS": 6.01, "HSE06, relaxed": 4.96}, "0": {"r²SCAN": 3.49, "HSE06": 3.31, "DD-PBE0": 3.41, "HISS": 3.83, "HSE06, relaxed": 3.3}}, "energy_of_filling_it_from_½F₂,_with_electrons_at_the_conduction_edge_eV": {"from charge 0 to +1": {"r²SCAN": -4.32, "HSE06": -3.86, "DD-PBE0": -3.51, "HISS": -3.92, "HSE06, relaxed": -3.83}, "from charge +2 to +1": {"r²SCAN": -5.49, "HSE06": -5.45, "DD-PBE0": -5.93, "HISS": -6.09, "HSE06, relaxed": -5.49}}, "if_it_parts_into_that_vacancy_and_a_distant_ion": {"added_ions_compared_in_this_cell": 2, "formation_energy_of_the_lowest_at_−1_eV": {"r²SCAN": -3.5, "HSE06": -3.39, "DD-PBE0": -3.87, "HISS": -3.92, "HSE06, relaxed": -3.42}, "its_sum_with_the_neutral_vacancy's_eV": {"r²SCAN": -0.01, "HSE06": -0.08, "DD-PBE0": -0.46, "HISS": -0.09, "HSE06, relaxed": -0.12}, "that_sum_over_the_searched_form_at_−1_eV": {"r²SCAN": -0.26, "HSE06": -0.08, "DD-PBE0": -0.03, "HISS": 0.15, "HSE06, relaxed": -0.09}, "level_(+1/−1)_with_that_sum,_from_the_conduction_edge_eV": {"r²SCAN": 0.41, "HSE06": 0.23, "DD-PBE0": -0.18, "HISS": 0.0, "HSE06, relaxed": 0.21}}, "repeats": [{"method": "Exact exchange with RPA correlation in our DFT code, on r²SCAN's orbitals, with a screening cutoff of 200 eV and at the same k-point and structures. The program warns of so coarse a mesh, but in one InGaZnO₄ cell a 2×2×2 one moved a level and two barriers of vacancies or H by under 0.01 eV (about 1% of a barrier). The gap and the edge are G₀W₀'s, on r²SCAN, with a 2×2×2 mesh and a screening cutoff of 100 eV, and the images' correction is r²SCAN's.", "cell's_gap_eV": 3.29, "level_(+1/−1)_from_the_conduction_edge_eV": -0.15}], "notes": ["At charge −1, in r²SCAN, the highest filled level lies within 0.55 eV of the conduction edge, so in a larger cell the band may take its electrons.", "At charge −1, the film doesn't go back once the defect is undone, but in r²SCAN stays 0.95 eV over where it began.", "In r²SCAN, HSE06 and relaxed HSE06 it's a shallow donor here, unless the ion can leave its site behind, and this form at −1 is at most metastable."], "note_on_the_runs": "A run of rough relaxations has up to four, with the time of all and the steps of the longest.", "run_times": ["rough r²SCAN relaxations of a search, in our DFT code, 27 runs (180 atoms): 95 to 1,955 s each on 4 vCPUs (AMD EPYC, Intel Xeon).", "relaxations with a learned potential, and not DFT (180 atoms): 8 s on one shared H100.", "r²SCAN relaxation and single point, in our DFT code, 4 runs (180 atoms): 244 to 449 s each on 8 vCPUs (AMD EPYC, Intel Xeon).", "single points in HSE06, DD-PBE0, HISS, with the search for lower states, in our DFT code, 2 runs (180 atoms): 42 to 65 s each on one H100.", "HSE06 relaxation and single point, in our DFT code, 2 runs (180 atoms): 25 to 31 s each on one H100.", "r²SCAN force constants by finite differences, in our DFT code, 3 runs (180 atoms): 197 to 489 s each on 8 vCPUs (AMD EPYC, Intel Xeon).", "the molecule F₂ in each method, with its modes, in our DFT code (2 atoms): 392 s on 8 vCPUs (Intel Xeon).", "the molecule O₂ in each method, in our DFT code (2 atoms): 44 s on one H200.", "single point with r²SCAN, then GW, in our DFT code (180 atoms): 53 s on one H100.", "single point with r²SCAN, then the RPA, in our DFT code, 2 runs (180 atoms): 329 to 336 s each on one H100.", "rough r²SCAN relaxations of a search, in our DFT code (180 atoms): 70 s on 8 vCPUs (AMD EPYC).", "single points in HSE06, DD-PBE0, HISS, with the search for lower states, in our DFT code (180 atoms): 38 s on one H200.", "HSE06 relaxation and single point, in our DFT code (180 atoms): 19 s on one H200.", "single points in r²SCAN, HSE06, DD-PBE0, HISS, with the search for lower states, in our DFT code (180 atoms): 131 s on one H200.", "single points in HSE06, with the search for lower states, in our DFT code (180 atoms): 2,797 s on 32 vCPUs (Intel Xeon)."]}